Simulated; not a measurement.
{"formula": "Bi2Te3", "space_group": "R-3m", "property": "core-level binding energy in X-ray photoemission", "of": {"line": "Te 3d5/2"}, "method": {"name": "HSE06 without the valence electrons' spin–orbit coupling, with a core electron taken out of one atom in a supercell of 45 atoms, and the valence electrons relaxed (ΔSCF)", "program": "dft", "known_error": "In our tests without moments, this calculation in HSE06 put 15 measured lines of elements past Ti too low by 0.4 to 2.8 eV, so only differences between one element's crystals should be set against measurements."}, "notes": ["The hole leaves the supercell charged. The DFT code adds 0.07 eV for its periodic images, with the electrons' permittivity of 17.8 to 27.2 that it gives in r²SCAN.", "Counted from the valence band's top, an energy tells as much of that top as of the atom's charge, and a spectrum that is counted from the Fermi level would lie higher.", "If the valence band's top is mainly of the p states of Te, spin–orbit coupling would raise it, and the energy with it, by tenths of an eV.", "The sites of Te are numbered as the structure lists them, and a value without a site is the mean over its atoms.", "The energies are the calculation's own, with no measured line to set their scale. In the supercell, the DFT code's search for a lower state of the electrons was off. Satellites, vibrations and surfaces are left out.", "The remaining notes are on the crystal's structure and ground state.", "The ground state's two gaps alone don't show whether spin–orbit coupling has inverted the bands.", "Without spin–orbit coupling, the gap in r²SCAN+rVV10 of a compound of Pb, Bi or Po can be far wider than the real one, as it is in PbTe and Bi₂Te₃.", "With spin–orbit coupling a gap in r²SCAN+rVV10 is usually too narrow, unless the bands are inverted, so it needn't be nearer the real one than the gap without."], "caution": "The crystal's structure or ground state is in some doubt; see the notes after the results.", "values": {"binding_energy_from_the_valence_band_top_eV": 568.92, "binding_energy_from_the_valence_band_top_by_site_eV": {"Te1": 568.86, "Te2": 568.96}, "counted_from": "the valence band's top"}, "structure": {"cell": {"a": 4.393, "c": 31.468}, "sites": [["Bi", "6c", 0, 0, 0.3982], ["Te", "3a", 0, 0, 0], ["Te", "6c", 0, 0, 0.2141]], "relaxed_in": "r²SCAN+rVV10", "starting_structure": "a measured one from the Crystallography Open Database"}, "ground_state": {"method": "r²SCAN+rVV10", "program": "dft", "energy_above_hull_meV_per_atom": 0, "magnetic_order": "none"}, "notes_on_the_results": {"notes": ["The same calculation in plain r²SCAN gives a mean of 571.76 eV. Part of that difference is the core's own, and alike in all of the element's crystals.", "The remaining notes are on the crystal's structure and ground state.", "Learned potentials relaxed some other structures of this formula and put them higher, and DFT didn't calculate them, so one may still be lower."]}, "run_times": {"this_property": ["HSE06 single point (5 atoms, 54 k-points): 13 s on 16 vCPUs (AMD EPYC).", "r²SCAN DFPT permittivity and Born charges with their ground state (5 atoms, 242 k-points, 2,700-point k-mesh for the density and further k-points of its own for the field's response): 53 s on 16 vCPUs (AMD EPYC).", "pydefect, image-charge correction: 2 s on 4 vCPUs (AMD EPYC).", "HSE06 ΔSCF core-level binding energy from a ground state and a spin-polarised core-hole run, 2 runs (45 atoms, 6 k-points): 42 to 44 min each on 32 vCPUs (Intel Xeon).", "r²SCAN+rVV10 single point (5 atoms, 54 k-points): 8 s on 4 vCPUs (AMD EPYC).", "r²SCAN single point (5 atoms, 54 k-points): 9 s on 4 vCPUs (AMD EPYC).", "r²SCAN ΔSCF core-level binding energy from a ground state and a spin-polarised core-hole run, 2 runs (45 atoms, 6 k-points): 92 s to 4.0 min each on 16 vCPUs.", "Together these used 48 vCPU-hours."]}}